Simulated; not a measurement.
{"formula": "Eu2CuO4", "space_group": "I4/mmm", "property": "effective masses", "method": {"name": "r²SCAN without spin–orbit coupling or phonons, as the bare bands' conductivity masses, averaged over each edge's carriers at 300 K", "program": "The DFT code and BoltzTraP2 26.3.1", "known_error": "We have no test on magnets, whose masses depend strongly on the functional."}, "notes": ["A carrier's mass is the harmonic mean over directions.", "The distance to the next band is the least at one k-point, among the states within 0.1 eV of the edge.", "The masses are averaged over magnetic domains.", "Spin–orbit coupling on its heavy atoms can change the masses markedly.", "The moments are held in their order, which a real crystal may have lost at 300 K. Another order, even of nearly the same energy, can halve or double a heavy mass.", "Values are capped at 50 mₑ. A heavier mass is only rough, and the interpolation's noise can make it far too light.", "The remaining notes are on the crystal's structure and ground state.", "r²SCAN puts Eu's filled 4f levels too high, which narrows the gap of a compound of divalent Eu or closes it, and its volume can be 5% too small. It also binds trivalent Eu too weakly, by about 0.6 eV for each Eu atom beyond its usual error, in our test against measurement.", "Beside the open 4f shell of trivalent Ce, Eu or Yb, the gap in r²SCAN usually opens at the 4f levels, and was 4 to 8 times too narrow in our tests on five oxides.", "r²SCAN can choose the wrong magnetic order, or give one to a crystal that really has none."], "caution": "Some of these results are doubtful; see the notes after them.", "values": {"electron_mass_mₑ": 0.9, "electron_masses_by_direction_mₑ": {"in the ab plane": 0.6, "along c": "over 50"}, "electron_density_of_states_mass_mₑ": 2.7, "effective_density_of_conduction_states_at_300_K_per_cm3": 1.1e+20, "distance_to_the_next_conduction_band_of_its_spin_eV": 0.22, "hole_mass_mₑ": 2.8, "hole_masses_by_direction_mₑ": {"in the ab plane": 2.1, "along c": 8.4}, "hole_density_of_states_mass_mₑ": 5.1, "effective_density_of_valence_states_at_300_K_per_cm3": 2.9e+20, "distance_to_the_next_valence_band_of_its_spin_eV": 0.0}, "structure": {"cell": {"a": 3.885, "c": 11.935}, "sites": [["Eu", "4e", 0, 0, 0.3515], ["Cu", "2a", 0, 0, 0], ["O", "4c", 0, 0.5, 0], ["O", "4d", 0, 0.5, 0.25]], "relaxed_in": "r²SCAN", "starting_structure": "a calculated one from the Materials Project"}, "ground_state": {"method": "r²SCAN", "program": "dft", "energy_above_hull_meV_per_atom": 0, "magnetic_order": "antiferromagnetic"}, "notes_on_the_results": {"notes": ["Electrons: 0.60 mₑ in the ab plane and 4300 along c, with a harmonic mean of 0.90. Their density-of-states mass, with all bands and valleys, is 2.65 mₑ. At the edge's own wavevector, the next band of its spin lies 0.33 eV higher. Among the states within 0.1 eV of the edge, that vertical distance falls to about 0.22 eV.", "The gap of these bands, 0.22 eV, is well under HSE06's, 2.50, but HSE06 can overstate the gaps of such compounds, so either may be the nearer.", "The real crystal may be a metal, without these band edges.", "The magnetic cell is twice as large as the crystal's primitive cell. That folds the bands, so the next band can be the same one, brought from another wavevector.", "The remaining notes are on the crystal's structure and ground state.", "Its Eu has a moment of about 6 μB, which marks it as trivalent, or nearly so. The real trivalent ion has no moment in its ground state, since its orbital moment, which is left out here, cancels its spin. r²SCAN also puts its one empty majority-spin 4f level at or just above the Fermi level, which closes any real gap or makes it far too narrow."]}, "run_times": {"this_property": ["r²SCAN single point with band energies, 7 runs (14 atoms, 600 k-points, spin-polarised): from 19 s (bands at 2 k-points) to 51 s (bands at 320 k-points) on 16 vCPUs (AMD EPYC), summing to 3.9 min.", "BoltzTraP2, band interpolation and Boltzmann transport (14 atoms, 16 bands, 618 irreducible k-points): 41 s on 4 vCPUs (AMD EPYC).", "Together these used 64 vCPU-minutes."]}}